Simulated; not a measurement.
{"formula": "La7Co4InGe12", "space_group": "P4/m", "property": "electric field gradients and quadrupole couplings", "method": {"name": "r²SCAN", "program": "dft", "known_error": "In our tests on 74 crystals, none a known magnet or with a U, 83 quadrupole couplings lay typically 10% from the measured ones, but small ones can be far off, and in four salts with nearly degenerate d orbitals Fe's Mössbauer splittings were mostly 1.6 to 3 times too large."}, "notes": ["The gradients are for atoms at rest. Vzz is the tensor's principal value of largest size. A coupling is the size of eQVzz/h, for the isotope's tabulated quadrupole moment Q (Stone, IAEA, INDC(NDS)-0833, 2021). A site's number counts its element's sites in the structure's order.", "Spin–orbit coupling is left out, which can move the gradients at and beside In. In our tests it moved some heavy elements' by next to nothing, and Bi's in Bi₂Se₃ by over half.", "The gradients are those of the magnetic state, whose order, uneven filling of the orbitals or slight distortion can give a site a gradient or an asymmetry that the structure's symmetry forbids. Where it makes a site's atoms differ, the largest is given. An NQR line leaves out the hyperfine field of that order, which would split it.", "The remaining notes are on the crystal's structure and ground state.", "r²SCAN puts the magnetic metals Cr, Fe and Co too low in energy beside many of their compounds, so one that has been made can seem unstable, most of all where that element is among its competing phases."], "caution": "Some of these results are doubtful; see the notes after them.", "values": {"sites": {"La1": {"Vzz_1e21_V_per_m2": 1.29, "asymmetry": 0.0, "isotope": "139La", "quadrupole_coupling_size_MHz": 6.41, "highest_NQR_line_MHz": 1.37}, "La2": {"Vzz_1e21_V_per_m2": -4.44, "asymmetry": 0.17, "isotope": "139La", "quadrupole_coupling_size_MHz": 22.1, "highest_NQR_line_MHz": 4.72}, "La3": {"Vzz_1e21_V_per_m2": 7.62, "asymmetry": 0.42, "isotope": "139La", "quadrupole_coupling_size_MHz": 37.9, "highest_NQR_line_MHz": 7.98}, "Co": {"Vzz_1e21_V_per_m2": 1.73, "asymmetry": 0.67, "isotope": "59Co", "quadrupole_coupling_size_MHz": 17.6, "highest_NQR_line_MHz": 3.59}, "In": {"Vzz_1e21_V_per_m2": -10.5, "asymmetry": 0.0, "Vzz_axis": "along c", "isotope": "115In", "quadrupole_coupling_size_MHz": 196, "highest_NQR_line_MHz": 32.7}, "Ge1": {"Vzz_1e21_V_per_m2": -11.1, "asymmetry": 0.12, "isotope": "73Ge", "quadrupole_coupling_size_MHz": 52.4, "highest_NQR_line_MHz": 8.72}, "Ge2": {"Vzz_1e21_V_per_m2": -10.6, "asymmetry": 1.0, "isotope": "73Ge", "quadrupole_coupling_size_MHz": 50.2, "highest_NQR_line_MHz": 7.65}, "Ge3": {"Vzz_1e21_V_per_m2": 17.3, "asymmetry": 0.12, "isotope": "73Ge", "quadrupole_coupling_size_MHz": 81.9, "highest_NQR_line_MHz": 13.6}}}, "structure": {"cell": {"a": 10.723, "c": 4.383}, "sites": [["La", "1a", 0, 0, 0], ["La", "2f", 0, 0.5, 0.5], ["La", "4k", 0.3184, 0.3216, 0.5], ["Co", "4j", 0.1154, 0.7252, 0], ["In", "1c", 0.5, 0.5, 0], ["Ge", "4j", 0.1092, 0.2848, 0], ["Ge", "4j", 0.209, 0.5159, 0], ["Ge", "4k", 0.0529, 0.7974, 0.5]], "relaxed_in": "r²SCAN", "starting_structure": "a guess, made by putting other elements into another crystal's structure, and relaxing or resizing it with learned potentials"}, "ground_state": {"method": "r²SCAN", "program": "dft", "energy_above_hull_meV_per_atom": 78, "magnetic_order": "antiferromagnetic"}, "notes_on_the_results": {"notes": ["By Löwdin's projections, In's p orbital along the axis of Vzz holds 0.82 electrons, and the two across it 0.61 each on average. These counts move charge from anions to cations, so they compare only between sites with like neighbours, and to about 0.03 electron. In our tests such counts followed large changes of a gradient, but not always those of about 10%.", "At La1, La2, La3, Co, Ge1, Ge2 and Ge3, a coarser mesh of k-points may change the gradient by up to a quarter, or by 0.04 × 10²¹ V/m² where it is small.", "Where the asymmetry is near 1, Vzz's sign and axis say little.", "The remaining notes are on the crystal's structure and ground state.", "DFT often gives a metal weak moments that the real one lacks, so this one's may not be real."]}, "run_times": {"this_property": ["r²SCAN single point with electric field gradients, 2 runs (48 atoms, spin-polarised): 2.4 min (54 k-points) and 3.0 min (96 k-points) on 16 vCPUs (Intel Xeon).", "r²SCAN single point (48 atoms, 96 k-points, spin-polarised): 5.1 min on 16 vCPUs (Intel Xeon).", "Together these used 2.8 vCPU-hours."]}}